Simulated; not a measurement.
{"material": "AuGa on Si(001)", "family": "metallic compounds on silicon and germanium", "design": {"semiconductor": "Si", "face": "(001)", "contact": "AuGa"}, "name": "AuGa on Si(001)", "semiconductor": "Si", "semiconductor_face": "(001)", "contact": "AuGa", "contact_structure": "relaxed from COD 9008926", "contact_space_group": "Pnma", "spin": "none, so any magnetic order is left out", "terminating_element": null, "segregated_element": null, "method": "Periodic cells of alternating semiconductor and contact, each with two interfaces and its own orientation of the contact, which takes the strain. The learned potential PET-MAD chose each cell's endings and arrangement. Our DFT code then relaxed all but the semiconductor's middle in r²SCAN (PAW, 480 eV). A barrier joins r²SCAN's Fermi level to the bulk's HSE06 band edges through the electrostatic potential in that middle, with spin–orbit coupling in the valence edge. It and the interface energy are means of the cell's two interfaces. The interface energy is against the bulk semiconductor and the strained contact, whose strain energy is the learned potential's, at the chemical potentials given, which are in the middle of any range that is left free, and against the pure element for any added atoms. That with no reservoir has each cell at the potentials that favour it least, of those that the two crystals allow. A relaxation has settled once its forces are under 0.12 eV/Å and the next step promises under 0.03 eV, or once they are under 0.35 eV/Å and two steps have gained under 0.03 eV.", "check_against_measurements": {"summary": "This method failed its comparison with measurements on such contacts. Against published barriers of 12 compound contacts on Si and Ge, half of them sputtered nitrides and most with one reading, it was 0.30 eV off (root mean square). The difference between two contacts was 0.36 eV off, which is worse than the 0.26 eV of predicting none, and had the right sign in only 7 of 18 pairs that differ by 0.2 eV or more. Three of the nitrides, including the worst miss, had an amorphous layer at the interface, which the calculation lacks, but it fails without them too. SiGe and interface energies are unchecked. So these values are this method's, and aren't known to be a real contact's.", "properties": {}}, "notes": ["every interface is clean and at 0 K; the search lets the outer 3 to 4 Å of each crystal mix, which for a reactive metal can take up most or all of the contact, as that may be only 11 Å thick", "the search is short and can miss the lowest arrangement, and the barriers have no image lowering or band bending", "the k-mesh is shifted to leave out the zone's centre, so states at a band's very edge aren't sampled; a negative barrier means that the Fermi level lies in the band, and its size is rough", "VASP supplied the band edges' small steps from the k-mesh to the true extrema, and the spin–orbit shift"], "electron_barrier_eV": 0.68, "hole_barrier_eV": 0.44, "hse06_band_gap_eV": 1.12, "interface_energy_J_per_m2": 0.72, "interface_energy_with_no_reservoir_J_per_m2": 0.83, "values_are": "means over the cells", "cells_without_a_result": 0, "barrier_standard_error_eV": 0.08, "barrier_standard_error_is": "from the 0.14 eV by which such a contact's cells usually scatter", "chemical_potentials_against_the_elements_eV": {"Si": 0.0, "Au": -0.22, "Ga": -0.22}, "cells": [{"contact_face": "(001)", "contact_strains_percent": [6.7, -6.9], "area_angstrom2": 88.8, "formula": "Au40Ga32Si120", "electron_barrier_eV": 0.71, "hole_barrier_eV": 0.41, "interface_energy_J_per_m2": 0.66, "k_mesh": [4, 2, 1], "largest_force_eV_per_angstrom": 0.075, "relaxation_settled": true, "thickest_mixed_layer_angstrom": 0.0, "contact_atoms": 72, "contact_atoms_over_3.6_angstrom_from_the_semiconductors": 56, "structure_from_the_learned_potential": {"lattice_angstrom": [[7.693, 0.0, 0.0], [0.0, 11.539, 0.0], [0.002, 2.867, 42.409]], "species": ["Au", "Au", "Au", "Au", "Ga", "Ga", "Ga", "Ga", "Ga", "Ga", "Ga", "Ga", "Au", "Au", "Au", "Au", "Au", "Au", "Au", "Au", "Si", "Si", "Si", "Si", "Si", "Si", "Si", "Si", "Si", "Si", "Si", "Si", "Si", "Si", "Si", "Si", "Si", "Si", "Si", "Si", "Si", "Si", "Si", "Si", "Si", "Si", "Si", "Si", "Si", "Si", "Si", "Si", "Si", "Si", "Si", "Si", "Si", "Si", "Si", "Si", "Si", "Si", "Si", "Si", "Si", "Si", "Si", "Si", "Si", "Si", "Si", "Si", "Si", "Si", "Si", "Si", "Si", "Si", "Si", "Si", "Si", "Si", "Si", "Si", "Si", "Si", "Si", "Si", "Si", "Si", "Si", "Si", "Si", "Si", "Si", "Si", "Si", "Si", "Si", "Si", "Si", "Si", "Si", "Si", "Si", "Si", "Si", "Si", "Si", "Si", "Si", "Si", "Si", "Si", "Si", "Si", "Si", "Si", "Si", "Si", "Si", "Si", "Si", "Si", "Si", "Si", "Si", "Si", "Si", "Si", "Si", "Si", "Si", "Si", "Si", "Si", "Si", "Si", "Si", "Si", "Au", "Au", "Au", "Au", "Au", "Au", "Au", "Au", "Ga", "Ga", "Ga", "Ga", "Ga", "Ga", "Ga", "Ga", "Au", "Au", "Au", "Au", "Au", "Au", "Au", "Au", "Ga", "Ga", "Ga", "Ga", "Ga", "Ga", "Ga", "Ga", "Au", "Au", "Au", "Au", "Au", "Au", "Au", "Au", "Ga", "Ga", "Ga", "Ga", "Ga", "Ga", "Ga", "Ga", "Au", "Au", "Au", "Au"], "cartesian_positions_angstrom": [[7.695, 3.971, -17.711], [3.848, 3.971, -17.711], [3.848, 9.821, -17.53], [7.694, 9.821, -17.53], [1.92, 8.056, -16.929], [5.766, 8.056, -16.929], [1.92, 2.164, -16.986], [5.766, 2.164, -16.986], [7.692, 5.826, -15.914], [3.846, 5.826, -15.914], [7.697, 0.224, -15.806], [3.85, 0.224, -15.806], [1.924, 4.116, -15.341], [5.77, 4.116, -15.341], [5.778, 9.93, -15.092], [1.932, 9.93, -15.092], [1.923, 6.876, -14.586], [5.769, 6.876, -14.586], [1.925, 1.341, -14.376], [5.771, 1.341, -14.376], [1.929, 3.417, -13.045], [5.776, 3.417, -13.045], [1.93, 8.512, -12.821], [5.776, 8.512, -12.821], [5.775, 11.034, -12.739], [1.928, 11.034, -12.739], [3.852, 3.793, -11.727], [0.006, 3.794, -11.727], [3.853, 7.904, -11.584], [7.699, 7.902, -11.584], [3.851, 11.429, -11.452], [7.697, 11.429, -11.452], [3.85, 5.806, -10.408], [7.696, 5.805, -10.406], [3.85, 1.926, -10.256], [7.697, 1.926, -10.257], [3.85, 9.618, -9.996], [7.697, 9.617, -9.997], [1.927, 5.785, -8.984], [5.772, 5.786, -8.984], [1.926, 1.926, -8.878], [5.774, 1.925, -8.879], [1.927, 9.615, -8.695], [5.774, 9.616, -8.695], [1.925, 3.875, -7.55], [5.772, 3.875, -7.551], [5.771, 7.636, -7.473], [1.925, 7.635, -7.474], [1.926, 0.044, -7.441], [5.771, 0.043, -7.441], [3.848, 0.016, -6.097], [3.849, 3.858, -6.159], [3.848, 7.668, -6.116], [0.002, 0.016, -6.098], [0.001, 3.857, -6.159], [0.001, 7.668, -6.116], [3.846, 1.923, -4.76], [3.846, 5.77, -4.76], [3.846, 9.616, -4.76], [0.0, 1.923, -4.76], [0.0, 5.77, -4.76], [0.0, 9.616, -4.76], [5.77, 9.616, -3.4], [5.77, 1.923, -3.4], [5.77, 5.77, -3.4], [1.923, 9.616, -3.4], [1.923, 1.923, -3.4], [1.923, 5.77, -3.4], [5.77, 11.539, -2.04], [5.77, 3.846, -2.04], [5.77, 7.693, -2.04], [1.923, 11.539, -2.04], [1.923, 3.846, -2.04], [1.923, 7.693, -2.04], [0.0, 7.693, -0.68], [0.0, 0.0, -0.68], [0.0, 3.846, -0.68], [3.846, 7.693, -0.68], [3.846, 0.0, -0.68], [3.846, 3.846, -0.68], [0.0, 9.616, 0.68], [0.0, 1.923, 0.68], [0.0, 5.77, 0.68], [3.846, 9.616, 0.68], [3.846, 1.923, 0.68], [3.846, 5.77, 0.68], [1.923, 5.77, 2.04], [1.923, 9.616, 2.04], [1.923, 1.923, 2.04], [5.77, 5.77, 2.04], [5.77, 9.616, 2.04], [5.77, 1.923, 2.04], [1.923, 7.693, 3.4], [1.923, 11.539, 3.4], [1.923, 3.846, 3.4], [5.77, 7.693, 3.4], [5.77, 11.539, 3.4], [5.77, 3.846, 3.4], [3.846, 3.846, 4.76], [3.846, 7.693, 4.76], [3.846, 0.0, 4.76], [0.0, 3.846, 4.76], [0.0, 7.693, 4.76], [0.0, 0.0, 4.76], [3.844, 5.785, 6.097], [3.844, 9.626, 6.159], [3.845, 1.897, 6.116], [7.691, 5.785, 6.097], [7.691, 9.626, 6.16], [7.692, 1.897, 6.116], [5.767, 5.807, 7.44], [1.921, 5.807, 7.44], [1.921, 1.856, 7.474], [5.768, 1.856, 7.473], [1.922, 9.635, 7.551], [5.767, 9.635, 7.55], [1.92, 3.838, 8.692], [5.767, 3.838, 8.692], [5.766, 7.685, 8.88], [1.919, 7.685, 8.881], [1.92, 11.545, 8.984], [5.766, 11.545, 8.984], [3.843, 3.835, 9.994], [7.69, 3.834, 9.994], [3.842, 7.68, 10.259], [7.688, 7.68, 10.26], [3.842, 0.02, 10.406], [-0.004, 0.021, 10.406], [7.689, 5.642, 11.454], [3.842, 5.642, 11.454], [3.842, 2.117, 11.58], [7.688, 2.117, 11.58], [7.69, 9.548, 11.728], [3.843, 9.547, 11.727], [5.766, 5.243, 12.74], [1.92, 5.243, 12.74], [1.918, 2.724, 12.815], [5.764, 2.724, 12.815], [5.766, 9.172, 13.044], [1.92, 9.172, 13.044], [5.762, 7.094, 14.369], [1.916, 7.094, 14.369], [1.915, 1.08, 14.57], [5.761, 1.08, 14.57], [5.766, 4.146, 15.091], [1.919, 4.146, 15.091], [5.764, 9.867, 15.344], [1.914, 9.867, 15.343], [3.84, 5.98, 15.802], [7.687, 5.981, 15.802], [3.837, 0.034, 15.899], [7.684, 0.038, 15.901], [5.769, 7.917, 16.983], [1.923, 7.917, 16.983], [1.92, 2.257, 16.912], [5.766, 2.257, 16.912], [7.689, 4.026, 17.518], [3.843, 4.026, 17.518], [7.69, 9.732, 17.717], [3.844, 9.732, 17.717], [-0.005, 1.139, 18.379], [-0.001, 6.856, 18.454], [3.842, 1.138, 18.378], [3.846, 6.856, 18.454], [1.92, 10.862, 19.066], [1.921, 5.06, 19.018], [5.767, 10.862, 19.066], [5.768, 5.06, 19.018], [7.69, 3.036, 20.11], [7.692, 8.786, 20.204], [3.844, 3.035, 20.11], [3.845, 8.785, 20.205], [1.915, 1.22, 20.816], [1.92, 6.969, 20.812], [5.762, 1.22, 20.816], [5.766, 6.969, 20.812], [1.923, 9.886, 21.62], [1.922, 4.074, 21.557], [5.769, 9.886, 21.62], [5.768, 4.074, 21.557], [7.688, 0.168, 22.277], [7.69, 5.879, 22.212], [3.841, 0.168, 22.276], [3.844, 5.88, 22.212], [1.925, 2.178, 23.365], [1.927, 7.973, 23.351], [5.771, 2.178, 23.365], [5.773, 7.973, 23.351], [7.69, 3.961, 23.95], [7.69, 9.804, 24.026], [3.843, 3.961, 23.95], [3.843, 9.804, 24.026]]}, "structure_relaxed_in_r2scan": {"lattice_angstrom": [[7.693, 0.0, 0.0], [0.0, 11.539, 0.0], [-0.001, 2.871, 42.503]], "species": ["Au", "Au", "Au", "Au", "Ga", "Ga", "Ga", "Ga", "Ga", "Ga", "Ga", "Ga", "Au", "Au", "Au", "Au", "Au", "Au", "Au", "Au", "Si", "Si", "Si", "Si", "Si", "Si", "Si", "Si", "Si", "Si", "Si", "Si", "Si", "Si", "Si", "Si", "Si", "Si", "Si", "Si", "Si", "Si", "Si", "Si", "Si", "Si", "Si", "Si", "Si", "Si", "Si", "Si", "Si", "Si", "Si", "Si", "Si", "Si", "Si", "Si", "Si", "Si", "Si", "Si", "Si", "Si", "Si", "Si", "Si", "Si", "Si", "Si", "Si", "Si", "Si", "Si", "Si", "Si", "Si", "Si", "Si", "Si", "Si", "Si", "Si", "Si", "Si", "Si", "Si", "Si", "Si", "Si", "Si", "Si", "Si", "Si", "Si", "Si", "Si", "Si", "Si", "Si", "Si", "Si", "Si", "Si", "Si", "Si", "Si", "Si", "Si", "Si", "Si", "Si", "Si", "Si", "Si", "Si", "Si", "Si", "Si", "Si", "Si", "Si", "Si", "Si", "Si", "Si", "Si", "Si", "Si", "Si", "Si", "Si", "Si", "Si", "Si", "Si", "Si", "Si", "Au", "Au", "Au", "Au", "Au", "Au", "Au", "Au", "Ga", "Ga", "Ga", "Ga", "Ga", "Ga", "Ga", "Ga", "Au", "Au", "Au", "Au", "Au", "Au", "Au", "Au", "Ga", "Ga", "Ga", "Ga", "Ga", "Ga", "Ga", "Ga", "Au", "Au", "Au", "Au", "Au", "Au", "Au", "Au", "Ga", "Ga", "Ga", "Ga", "Ga", "Ga", "Ga", "Ga", "Au", "Au", "Au", "Au"], "cartesian_positions_angstrom": [[7.694, 3.99, -17.762], [3.847, 3.99, -17.762], [3.842, 9.818, -17.557], [7.689, 9.818, -17.557], [1.921, 8.05, -16.844], [5.768, 8.05, -16.844], [1.923, 2.13, -16.978], [5.769, 2.13, -16.978], [7.694, 5.777, -15.871], [3.848, 5.777, -15.871], [7.696, 0.207, -15.791], [3.85, 0.207, -15.791], [1.925, 4.084, -15.327], [5.772, 4.084, -15.327], [5.777, 9.951, -15.059], [1.931, 9.951, -15.059], [1.924, 6.804, -14.53], [5.771, 6.804, -14.53], [1.926, 1.358, -14.37], [5.772, 1.358, -14.37], [1.927, 3.388, -13.018], [5.773, 3.388, -13.018], [1.927, 8.521, -12.847], [5.773, 8.521, -12.847], [5.773, 11.054, -12.738], [1.927, 11.054, -12.738], [3.85, 3.81, -11.728], [0.003, 3.81, -11.727], [3.85, 7.906, -11.608], [7.696, 7.906, -11.608], [3.85, 11.43, -11.456], [7.696, 11.43, -11.456], [3.849, 5.817, -10.412], [7.696, 5.818, -10.412], [3.849, 1.926, -10.261], [7.696, 1.925, -10.26], [3.849, 9.613, -10.005], [7.696, 9.613, -10.005], [1.926, 5.794, -8.991], [5.772, 5.795, -8.99], [1.926, 1.925, -8.882], [5.772, 1.925, -8.882], [1.926, 9.612, -8.701], [5.772, 9.612, -8.702], [1.925, 3.88, -7.558], [5.771, 3.88, -7.559], [5.771, 7.635, -7.475], [1.925, 7.635, -7.475], [1.925, 0.042, -7.448], [5.772, 0.042, -7.448], [3.848, 0.015, -6.102], [3.848, 3.859, -6.163], [3.848, 7.668, -6.118], [0.001, 0.015, -6.101], [0.001, 3.859, -6.163], [0.001, 7.668, -6.118], [3.846, 1.923, -4.76], [3.846, 5.77, -4.76], [3.846, 9.616, -4.76], [0.0, 1.923, -4.76], [0.0, 5.77, -4.76], [0.0, 9.616, -4.76], [5.77, 9.616, -3.4], [5.77, 1.923, -3.4], [5.77, 5.77, -3.4], [1.923, 9.616, -3.4], [1.923, 1.923, -3.4], [1.923, 5.77, -3.4], [5.77, 11.539, -2.04], [5.77, 3.846, -2.04], [5.77, 7.693, -2.04], [1.923, 11.539, -2.04], [1.923, 3.846, -2.04], [1.923, 7.693, -2.04], [0.0, 7.693, -0.68], [0.0, 0.0, -0.68], [0.0, 3.846, -0.68], [3.846, 7.693, -0.68], [3.846, 0.0, -0.68], [3.846, 3.846, -0.68], [0.0, 9.616, 0.68], [0.0, 1.923, 0.68], [0.0, 5.77, 0.68], [3.846, 9.616, 0.68], [3.846, 1.923, 0.68], [3.846, 5.77, 0.68], [1.923, 5.77, 2.04], [1.923, 9.616, 2.04], [1.923, 1.923, 2.04], [5.77, 5.77, 2.04], [5.77, 9.616, 2.04], [5.77, 1.923, 2.04], [1.923, 7.693, 3.4], [1.923, 11.539, 3.4], [1.923, 3.846, 3.4], [5.77, 7.693, 3.4], [5.77, 11.539, 3.4], [5.77, 3.846, 3.4], [3.846, 3.846, 4.76], [3.846, 7.693, 4.76], [3.846, 0.0, 4.76], [0.0, 3.846, 4.76], [0.0, 7.693, 4.76], [0.0, 0.0, 4.76], [3.845, 5.785, 6.098], [3.845, 9.627, 6.161], [3.845, 1.898, 6.116], [7.692, 5.785, 6.098], [7.692, 9.627, 6.161], [7.692, 1.898, 6.116], [5.768, 5.809, 7.441], [1.922, 5.809, 7.441], [1.922, 1.861, 7.472], [5.768, 1.861, 7.472], [1.922, 9.642, 7.555], [5.768, 9.642, 7.554], [1.921, 3.842, 8.692], [5.767, 3.842, 8.692], [5.767, 7.687, 8.878], [1.921, 7.687, 8.878], [1.921, 11.556, 8.982], [5.768, 11.556, 8.983], [3.844, 3.834, 9.992], [7.69, 3.834, 9.992], [3.844, 7.684, 10.256], [7.69, 7.684, 10.255], [3.844, 0.036, 10.401], [-0.002, 0.036, 10.401], [7.69, 5.648, 11.448], [3.843, 5.648, 11.448], [3.842, 2.127, 11.588], [7.689, 2.127, 11.587], [7.69, 9.57, 11.718], [3.844, 9.57, 11.718], [5.766, 5.26, 12.725], [1.92, 5.26, 12.725], [1.919, 2.734, 12.825], [5.765, 2.734, 12.825], [5.767, 9.139, 13.002], [1.92, 9.139, 13.001], [5.766, 7.108, 14.342], [1.919, 7.108, 14.342], [1.918, 1.027, 14.509], [5.764, 1.027, 14.509], [5.766, 4.167, 15.047], [1.919, 4.167, 15.047], [5.764, 9.843, 15.306], [1.915, 9.843, 15.305], [3.842, 5.958, 15.779], [7.689, 5.958, 15.779], [3.84, -0.014, 15.845], [7.687, -0.011, 15.847], [5.768, 7.889, 16.944], [1.922, 7.889, 16.944], [1.921, 2.251, 16.832], [5.767, 2.251, 16.832], [7.69, 4.018, 17.528], [3.843, 4.018, 17.527], [7.691, 9.744, 17.728], [3.845, 9.744, 17.729], [-0.001, 1.141, 18.323], [-0.001, 6.877, 18.43], [3.845, 1.14, 18.321], [3.845, 6.878, 18.43], [1.922, 10.891, 19.092], [1.921, 5.063, 19.032], [5.768, 10.891, 19.092], [5.767, 5.063, 19.032], [7.69, 3.004, 20.104], [7.69, 8.786, 20.207], [3.843, 3.003, 20.104], [3.844, 8.786, 20.207], [1.922, 1.214, 20.898], [1.922, 6.969, 20.848], [5.768, 1.214, 20.898], [5.768, 6.969, 20.848], [1.92, 9.894, 21.63], [1.92, 4.066, 21.546], [5.766, 9.894, 21.63], [5.766, 4.066, 21.546], [7.691, 0.148, 22.371], [7.69, 5.878, 22.255], [3.844, 0.148, 22.371], [3.844, 5.878, 22.255], [1.919, 2.206, 23.423], [1.922, 7.983, 23.376], [5.766, 2.206, 23.423], [5.769, 7.983, 23.376], [7.691, 3.991, 24.023], [7.691, 9.81, 24.161], [3.844, 3.991, 24.022], [3.845, 9.81, 24.161]]}}, {"contact_face": "(010)", "contact_strains_percent": [-1.8, -4.2], "area_angstrom2": 74.0, "formula": "Au28Ga27Si79", "electron_barrier_eV": 0.66, "hole_barrier_eV": 0.46, "interface_energy_J_per_m2": 0.82, "k_mesh": [4, 4, 1], "largest_force_eV_per_angstrom": 0.049, "relaxation_settled": true, "thickest_mixed_layer_angstrom": 0.0, "contact_atoms": 55, "contact_atoms_over_3.6_angstrom_from_the_semiconductors": 37, "structure_from_the_learned_potential": {"lattice_angstrom": [[3.846, 7.693, 0.0], [-7.693, 3.846, 0.0], [-0.188, 1.909, 35.095]], "species": ["Au", "Ga", "Au", "Au", "Ga", "Ga", "Au", "Ga", "Ga", "Au", "Au", "Ga", "Au", "Au", "Ga", "Si", "Si", "Si", "Si", "Si", "Si", "Si", "Si", "Si", "Si", "Si", "Si", "Si", "Si", "Si", "Si", "Si", "Si", "Si", "Si", "Si", "Si", "Si", "Si", "Si", "Si", "Si", "Si", "Si", "Si", "Si", "Si", "Si", "Si", "Si", "Si", "Si", "Si", "Si", "Si", "Si", "Si", "Si", "Si", "Si", "Si", "Si", "Si", "Si", "Si", "Si", "Si", "Si", "Si", "Si", "Si", "Si", "Si", "Si", "Si", "Si", "Si", "Si", "Si", "Si", "Si", "Si", "Si", "Si", "Si", "Si", "Si", "Si", "Si", "Si", "Si", "Si", "Si", "Au", "Si", "Ga", "Ga", "Au", "Au", "Ga", "Ga", "Au", "Au", "Ga", "Ga", "Au", "Ga", "Au", "Ga", "Au", "Ga", "Ga", "Au", "Au", "Au", "Au", "Ga", "Ga", "Au", "Au", "Ga", "Ga", "Ga", "Ga", "Au", "Au", "Ga", "Ga", "Au", "Au", "Au", "Au", "Ga", "Ga"], "cartesian_positions_angstrom": [[-3.725, 9.75, -13.985], [0.312, 0.854, -13.943], [0.588, 5.738, -13.862], [-4.996, 3.862, -13.81], [-5.273, 7.609, -13.764], [-3.456, 1.774, -13.705], [-2.024, 4.139, -13.573], [-1.949, 6.798, -13.302], [2.518, 6.855, -12.182], [-1.268, 1.817, -12.116], [-5.989, 5.937, -11.922], [0.014, 4.101, -11.843], [0.082, 7.711, -11.838], [-3.549, 8.078, -11.645], [-3.769, 3.985, -11.523], [-3.763, 6.055, -10.294], [-0.018, 9.578, -10.288], [0.015, 5.875, -10.193], [0.028, 1.051, -10.088], [-3.876, 10.084, -10.05], [-5.702, 5.743, -8.925], [-1.931, 1.838, -8.891], [-1.881, 9.639, -8.847], [-1.908, 5.81, -8.861], [1.889, 5.81, -8.781], [-1.889, 3.825, -7.557], [1.897, 3.822, -7.53], [-5.703, 3.858, -7.476], [-1.944, 7.71, -7.483], [1.882, 7.701, -7.408], [-0.041, 7.701, -6.091], [-3.79, 3.842, -6.128], [-3.874, 7.685, -6.138], [-7.671, 3.854, -6.128], [-0.0, 3.842, -6.14], [0.0, 9.616, -4.76], [-3.846, 5.77, -4.76], [-3.846, 9.616, -4.76], [0.0, 1.923, -4.76], [0.0, 5.77, -4.76], [1.923, 5.77, -3.4], [-1.923, 1.923, -3.4], [-1.923, 5.77, -3.4], [-1.923, 9.616, -3.4], [-5.77, 5.77, -3.4], [1.923, 7.693, -2.04], [-1.923, 3.846, -2.04], [-1.923, 7.693, -2.04], [-5.77, 3.846, -2.04], [-5.77, 7.693, -2.04], [-3.846, 7.693, -0.68], [-7.693, 3.846, -0.68], [0.0, 3.846, -0.68], [0.0, 7.693, -0.68], [-3.846, 3.846, -0.68], [-3.846, 9.616, 0.68], [0.0, 1.923, 0.68], [0.0, 5.77, 0.68], [0.0, 9.616, 0.68], [-3.846, 5.77, 0.68], [-1.923, 5.77, 2.04], [-1.923, 9.616, 2.04], [-5.77, 5.77, 2.04], [1.923, 5.77, 2.04], [-1.923, 1.923, 2.04], [-1.923, 7.693, 3.4], [-5.77, 3.846, 3.4], [-5.77, 7.693, 3.4], [1.923, 7.693, 3.4], [-1.923, 3.846, 3.4], [0.0, 3.846, 4.76], [0.0, 7.693, 4.76], [-3.846, 3.846, 4.76], [-3.846, 7.693, 4.76], [-3.846, 11.539, 4.76], [0.008, 5.768, 6.138], [-0.024, 9.617, 6.097], [-3.814, 5.764, 6.118], [-3.885, 9.616, 6.139], [0.015, 1.927, 6.135], [-1.943, 9.645, 7.459], [-1.954, 1.883, 7.445], [-5.717, 5.786, 7.49], [-1.905, 5.727, 7.512], [1.896, 5.78, 7.56], [-1.968, 7.707, 8.782], [-5.773, 3.868, 8.845], [-1.903, 3.76, 8.856], [1.891, 7.726, 8.896], [-5.724, 7.694, 8.923], [0.008, 3.0, 10.09], [-0.09, 7.761, 10.142], [-3.864, 3.812, 10.198], [0.014, 0.492, 10.266], [-3.768, 7.927, 10.273], [-2.942, 9.968, 11.475], [-3.793, 5.868, 11.489], [1.676, 4.041, 11.786], [-0.271, 9.638, 11.757], [-0.062, 5.997, 11.786], [-1.695, 1.194, 11.959], [-1.452, 3.813, 12.023], [-0.003, 0.06, 13.51], [-1.897, 8.616, 13.609], [2.323, 5.631, 13.644], [-2.136, 6.026, 13.606], [-3.623, 3.706, 13.631], [-5.189, 5.768, 13.67], [0.116, 2.745, 13.775], [0.568, 7.622, 13.795], [-0.113, 5.934, 15.594], [-5.865, 4.104, 15.557], [1.694, 4.026, 15.624], [-4.076, 2.091, 15.629], [-1.495, 3.746, 15.572], [-3.352, 9.552, 15.545], [-3.556, 6.91, 15.572], [-1.605, 1.078, 15.519], [-5.208, 5.755, 17.481], [0.556, 7.626, 17.468], [-3.462, 3.774, 17.483], [2.362, 5.688, 17.488], [0.028, 2.857, 17.511], [-1.877, 8.609, 17.478], [-2.075, 5.957, 17.498], [-0.138, 0.195, 17.472], [-0.129, 5.976, 19.398], [-5.797, 4.091, 19.365], [1.711, 4.045, 19.35], [-4.096, 2.088, 19.352], [-1.517, 3.787, 19.441], [-3.284, 9.49, 19.45], [-3.516, 6.909, 19.448], [-1.707, 1.11, 19.354]]}, "structure_relaxed_in_r2scan": {"lattice_angstrom": [[3.846, 7.693, 0.0], [-7.693, 3.846, 0.0], [-0.155, 1.94, 35.013]], "species": ["Au", "Ga", "Au", "Au", "Ga", "Ga", "Au", "Ga", "Ga", "Au", "Au", "Ga", "Au", "Au", "Ga", "Si", "Si", "Si", "Si", "Si", "Si", "Si", "Si", "Si", "Si", "Si", "Si", "Si", "Si", "Si", "Si", "Si", "Si", "Si", "Si", "Si", "Si", "Si", "Si", "Si", "Si", "Si", "Si", "Si", "Si", "Si", "Si", "Si", "Si", "Si", "Si", "Si", "Si", "Si", "Si", "Si", "Si", "Si", "Si", "Si", "Si", "Si", "Si", "Si", "Si", "Si", "Si", "Si", "Si", "Si", "Si", "Si", "Si", "Si", "Si", "Si", "Si", "Si", "Si", "Si", "Si", "Si", "Si", "Si", "Si", "Si", "Si", "Si", "Si", "Si", "Si", "Si", "Si", "Au", "Si", "Ga", "Ga", "Au", "Au", "Ga", "Ga", "Au", "Au", "Ga", "Ga", "Au", "Ga", "Au", "Ga", "Au", "Ga", "Ga", "Au", "Au", "Au", "Au", "Ga", "Ga", "Au", "Au", "Ga", "Ga", "Ga", "Ga", "Au", "Au", "Ga", "Ga", "Au", "Au", "Au", "Au", "Ga", "Ga"], "cartesian_positions_angstrom": [[-3.714, 9.761, -13.994], [0.322, 0.832, -13.962], [0.606, 5.721, -13.852], [-5.004, 3.815, -13.792], [-5.305, 7.607, -13.74], [-3.437, 1.75, -13.689], [-1.998, 4.149, -13.534], [-1.922, 6.782, -13.217], [2.506, 6.841, -12.169], [-1.246, 1.801, -12.128], [-5.982, 5.861, -11.933], [0.008, 4.075, -11.814], [0.092, 7.691, -11.807], [-3.611, 8.113, -11.618], [-3.777, 3.986, -11.529], [-3.772, 6.075, -10.293], [-0.019, 9.586, -10.281], [0.031, 5.846, -10.173], [0.016, 1.066, -10.069], [-3.874, 10.114, -10.03], [-5.722, 5.763, -8.917], [-1.941, 1.834, -8.878], [-1.883, 9.636, -8.848], [-1.912, 5.806, -8.863], [1.901, 5.806, -8.762], [-1.897, 3.824, -7.558], [1.898, 3.824, -7.509], [-5.696, 3.861, -7.484], [-1.945, 7.708, -7.482], [1.877, 7.702, -7.398], [-0.045, 7.702, -6.087], [-3.792, 3.841, -6.128], [-3.869, 7.684, -6.132], [-7.667, 3.856, -6.134], [-0.008, 3.846, -6.138], [0.0, 9.616, -4.76], [-3.846, 5.77, -4.76], [-3.846, 9.616, -4.76], [0.0, 1.923, -4.76], [0.0, 5.77, -4.76], [1.923, 5.77, -3.4], [-1.923, 1.923, -3.4], [-1.923, 5.77, -3.4], [-1.923, 9.616, -3.4], [-5.77, 5.77, -3.4], [1.923, 7.693, -2.04], [-1.923, 3.846, -2.04], [-1.923, 7.693, -2.04], [-5.77, 3.846, -2.04], [-5.77, 7.693, -2.04], [-3.846, 7.693, -0.68], [-7.693, 3.846, -0.68], [0.0, 3.846, -0.68], [0.0, 7.693, -0.68], [-3.846, 3.846, -0.68], [-3.846, 9.616, 0.68], [0.0, 1.923, 0.68], [0.0, 5.77, 0.68], [0.0, 9.616, 0.68], [-3.846, 5.77, 0.68], [-1.923, 5.77, 2.04], [-1.923, 9.616, 2.04], [-5.77, 5.77, 2.04], [1.923, 5.77, 2.04], [-1.923, 1.923, 2.04], [-1.923, 7.693, 3.4], [-5.77, 3.846, 3.4], [-5.77, 7.693, 3.4], [1.923, 7.693, 3.4], [-1.923, 3.846, 3.4], [0.0, 3.846, 4.76], [0.0, 7.693, 4.76], [-3.846, 3.846, 4.76], [-3.846, 7.693, 4.76], [-3.846, 11.539, 4.76], [0.011, 5.777, 6.139], [-0.024, 9.617, 6.098], [-3.82, 5.767, 6.12], [-3.875, 9.619, 6.132], [0.019, 1.927, 6.14], [-1.94, 9.654, 7.463], [-1.956, 1.896, 7.445], [-5.717, 5.787, 7.498], [-1.908, 5.743, 7.511], [1.911, 5.792, 7.543], [-1.983, 7.72, 8.793], [-5.747, 3.87, 8.854], [-1.896, 3.778, 8.847], [1.89, 7.734, 8.891], [-5.743, 7.718, 8.909], [0.004, 3.025, 10.066], [-0.081, 7.733, 10.136], [-3.841, 3.828, 10.195], [0.036, 0.481, 10.264], [-3.799, 7.951, 10.295], [-2.913, 9.965, 11.47], [-3.779, 5.873, 11.508], [1.673, 4.006, 11.792], [-0.251, 9.631, 11.744], [-0.104, 5.98, 11.783], [-1.705, 1.129, 11.948], [-1.43, 3.768, 12.05], [0.088, 0.015, 13.436], [-1.872, 8.627, 13.612], [2.3, 5.665, 13.613], [-2.112, 6.028, 13.6], [-3.576, 3.699, 13.634], [-5.178, 5.744, 13.688], [0.122, 2.695, 13.805], [0.568, 7.614, 13.788], [-0.146, 5.911, 15.568], [-5.867, 4.051, 15.54], [1.677, 4.023, 15.618], [-4.119, 2.065, 15.607], [-1.536, 3.708, 15.568], [-3.394, 9.531, 15.516], [-3.558, 6.902, 15.544], [-1.609, 1.038, 15.483], [-5.202, 5.736, 17.414], [0.531, 7.608, 17.429], [-3.464, 3.761, 17.456], [2.378, 5.708, 17.453], [0.018, 2.854, 17.502], [-1.921, 8.603, 17.468], [-2.067, 5.965, 17.479], [-0.132, 0.208, 17.469], [-0.138, 5.953, 19.372], [-5.764, 4.084, 19.319], [1.722, 4.043, 19.268], [-4.144, 2.072, 19.304], [-1.567, 3.775, 19.416], [-3.302, 9.462, 19.484], [-3.52, 6.888, 19.431], [-1.748, 1.098, 19.318]]}}, {"contact_face": "(011)", "contact_strains_percent": [5.4, -6.9], "area_angstrom2": 88.8, "formula": "Au40Ga32Si108", "electron_barrier_eV": 0.66, "hole_barrier_eV": 0.46, "interface_energy_J_per_m2": 0.68, "k_mesh": [4, 2, 1], "largest_force_eV_per_angstrom": 0.105, "relaxation_settled": true, "thickest_mixed_layer_angstrom": 0.0, "contact_atoms": 72, "contact_atoms_over_3.6_angstrom_from_the_semiconductors": 56, "structure_from_the_learned_potential": {"lattice_angstrom": [[7.693, 0.0, 0.0], [0.0, 11.539, 0.0], [1.321, -4.823, 39.768]], "species": ["Au", "Au", "Au", "Au", "Ga", "Ga", "Ga", "Ga", "Ga", "Ga", "Ga", "Ga", "Au", "Au", "Au", "Au", "Au", "Au", "Au", "Au", "Si", "Si", "Si", "Si", "Si", "Si", "Si", "Si", "Si", "Si", "Si", "Si", "Si", "Si", "Si", "Si", "Si", "Si", "Si", "Si", "Si", "Si", "Si", "Si", "Si", "Si", "Si", "Si", "Si", "Si", "Si", "Si", "Si", "Si", "Si", "Si", "Si", "Si", "Si", "Si", "Si", "Si", "Si", "Si", "Si", "Si", "Si", "Si", "Si", "Si", "Si", "Si", "Si", "Si", "Si", "Si", "Si", "Si", "Si", "Si", "Si", "Si", "Si", "Si", "Si", "Si", "Si", "Si", "Si", "Si", "Si", "Si", "Si", "Si", "Si", "Si", "Si", "Si", "Si", "Si", "Si", "Si", "Si", "Si", "Si", "Si", "Si", "Si", "Si", "Si", "Si", "Si", "Si", "Si", "Si", "Si", "Si", "Si", "Si", "Si", "Si", "Si", "Si", "Si", "Si", "Si", "Si", "Si", "Au", "Au", "Au", "Au", "Au", "Au", "Au", "Au", "Ga", "Ga", "Ga", "Ga", "Ga", "Ga", "Ga", "Ga", "Au", "Au", "Au", "Au", "Au", "Au", "Au", "Au", "Ga", "Ga", "Ga", "Ga", "Ga", "Ga", "Ga", "Ga", "Au", "Au", "Au", "Au", "Au", "Au", "Au", "Au", "Ga", "Ga", "Ga", "Ga", "Ga", "Ga", "Ga", "Ga", "Au", "Au", "Au", "Au"], "cartesian_positions_angstrom": [[3.963, 10.159, -17.945], [0.042, 1.372, -17.943], [0.107, 7.172, -17.774], [3.911, 4.417, -17.806], [2.359, 2.462, -17.143], [6.165, 3.209, -17.139], [2.303, 8.56, -16.943], [6.188, 9.133, -16.909], [0.212, 11.13, -15.923], [3.986, 0.124, -15.864], [3.854, 6.3, -15.658], [0.05, 5.039, -15.692], [6.23, 7.15, -15.218], [6.202, 1.423, -15.154], [1.47, 7.114, -15.089], [2.421, 4.209, -15.064], [5.348, 4.244, -14.958], [1.937, 1.379, -14.895], [5.878, 10.184, -14.374], [1.911, 10.118, -14.204], [5.787, 8.126, -13.066], [1.917, 8.078, -12.952], [1.927, 3.098, -12.924], [5.759, 3.045, -12.896], [5.795, 0.53, -12.749], [1.919, 0.473, -12.618], [3.879, 7.735, -11.718], [7.688, 3.679, -11.674], [7.668, 7.777, -11.665], [3.84, 3.641, -11.625], [3.886, 0.096, -11.433], [7.667, 0.097, -11.4], [7.685, 5.738, -10.408], [3.86, 5.724, -10.408], [3.867, 9.604, -10.24], [7.68, 9.623, -10.188], [7.694, 1.981, -10.042], [3.852, 1.94, -10.018], [1.926, 5.756, -8.995], [5.772, 5.75, -8.976], [1.937, 9.618, -8.863], [5.762, 9.617, -8.834], [1.922, 1.941, -8.721], [5.778, 1.95, -8.715], [1.927, 7.662, -7.548], [5.77, 7.658, -7.534], [1.927, 3.911, -7.481], [5.772, 3.91, -7.467], [1.926, 11.516, -7.449], [5.77, 11.524, -7.442], [3.846, -0.007, -6.1], [3.846, 3.872, -6.117], [3.846, 7.679, -6.152], [0.002, -0.011, -6.101], [0.005, 3.872, -6.118], [0.004, 7.681, -6.154], [3.846, 1.923, -4.76], [3.846, 5.77, -4.76], [3.846, 9.616, -4.76], [0.0, 1.923, -4.76], [0.0, 5.77, -4.76], [0.0, 9.616, -4.76], [5.77, 9.616, -3.4], [5.77, 1.923, -3.4], [5.77, 5.77, -3.4], [1.923, 9.616, -3.4], [1.923, 1.923, -3.4], [1.923, 5.77, -3.4], [5.77, 11.539, -2.04], [5.77, 3.846, -2.04], [5.77, 7.693, -2.04], [1.923, 11.539, -2.04], [1.923, 3.846, -2.04], [1.923, 7.693, -2.04], [0.0, 7.693, -0.68], [0.0, 0.0, -0.68], [0.0, 3.846, -0.68], [3.846, 7.693, -0.68], [3.846, 0.0, -0.68], [3.846, 3.846, -0.68], [0.0, 9.616, 0.68], [0.0, 1.923, 0.68], [0.0, 5.77, 0.68], [3.846, 9.616, 0.68], [3.846, 1.923, 0.68], [3.846, 5.77, 0.68], [1.923, 5.77, 2.04], [1.923, 9.616, 2.04], [1.923, 1.923, 2.04], [5.77, 5.77, 2.04], [5.77, 9.616, 2.04], [5.77, 1.923, 2.04], [1.923, 7.693, 3.4], [1.923, 11.539, 3.4], [1.923, 3.846, 3.4], [5.77, 7.693, 3.4], [5.77, 11.539, 3.4], [5.77, 3.846, 3.4], [3.846, 3.846, 4.76], [3.846, 7.693, 4.76], [3.846, 0.0, 4.76], [0.0, 3.846, 4.76], [0.0, 7.693, 4.76], [0.0, 0.0, 4.76], [3.849, 5.775, 6.051], [3.851, 9.613, 6.223], [3.833, 1.922, 6.111], [7.679, 5.769, 6.111], [7.697, 9.618, 6.221], [7.696, 1.917, 6.051], [1.961, 5.773, 7.393], [5.809, 1.915, 7.393], [1.87, 1.9, 7.432], [5.717, 5.787, 7.431], [1.926, 9.599, 7.663], [5.777, 9.629, 7.663], [1.909, 3.855, 8.723], [5.756, 3.831, 8.723], [1.95, 7.538, 8.939], [5.796, 0.149, 8.939], [5.773, 7.586, 8.954], [1.923, 0.1, 8.956], [3.822, 3.393, 9.993], [7.668, 4.299, 9.993], [7.693, 6.894, 10.156], [3.844, 0.784, 10.158], [3.868, 7.199, 10.283], [0.018, 0.48, 10.291], [0.08, 2.483, 11.693], [3.906, 5.203, 11.695], [4.317, 11.04, 12.169], [0.47, 8.153, 12.183], [3.347, 2.331, 12.27], [7.19, 5.343, 12.279], [3.407, 8.163, 12.424], [7.254, 11.033, 12.423], [5.777, 8.983, 12.901], [1.932, 10.218, 12.872], [5.628, 3.406, 13.044], [1.778, 4.258, 13.054], [3.507, 6.223, 14.155], [7.358, 1.445, 14.142], [3.541, 0.622, 14.317], [7.383, 7.041, 14.34], [5.776, 5.198, 15.032], [1.942, 2.461, 15.041], [5.81, 11.01, 15.015], [1.963, 8.208, 15.008], [5.106, 8.116, 15.377], [5.191, 2.352, 15.533], [1.364, 5.307, 15.537], [1.266, 11.099, 15.36], [7.396, 9.238, 16.235], [7.452, 3.434, 16.296], [3.545, 10.001, 16.246], [3.608, 4.209, 16.331], [5.508, 6.308, 17.413], [5.512, 0.502, 17.429], [1.656, 7.166, 17.42], [1.681, 1.335, 17.417], [7.807, 11.019, 18.306], [7.806, 5.224, 18.268], [3.958, 8.206, 18.243], [3.954, 2.399, 18.338], [7.088, 8.155, 18.597], [7.124, 2.321, 18.66], [3.27, 5.294, 18.675], [3.268, 11.086, 18.658], [1.705, 9.201, 19.472], [1.703, 3.362, 19.564], [5.551, 10.069, 19.523], [5.567, 4.177, 19.515], [7.418, 6.323, 20.58], [7.485, 0.629, 20.716], [3.603, 7.101, 20.615], [3.628, 1.364, 20.747], [2.039, 10.994, 21.51], [1.975, 5.255, 21.418], [5.852, 8.209, 21.396], [5.896, 2.451, 21.665]]}, "structure_relaxed_in_r2scan": {"lattice_angstrom": [[7.693, 0.0, 0.0], [0.0, 11.539, 0.0], [1.363, -4.904, 39.936]], "species": ["Au", "Au", "Au", "Au", "Ga", "Ga", "Ga", "Ga", "Ga", "Ga", "Ga", "Ga", "Au", "Au", "Au", "Au", "Au", "Au", "Au", "Au", "Si", "Si", "Si", "Si", "Si", "Si", "Si", "Si", "Si", "Si", "Si", "Si", "Si", "Si", "Si", "Si", "Si", "Si", "Si", "Si", "Si", "Si", "Si", "Si", "Si", "Si", "Si", "Si", "Si", "Si", "Si", "Si", "Si", "Si", "Si", "Si", "Si", "Si", "Si", "Si", "Si", "Si", "Si", "Si", "Si", "Si", "Si", "Si", "Si", "Si", "Si", "Si", "Si", "Si", "Si", "Si", "Si", "Si", "Si", "Si", "Si", "Si", "Si", "Si", "Si", "Si", "Si", "Si", "Si", "Si", "Si", "Si", "Si", "Si", "Si", "Si", "Si", "Si", "Si", "Si", "Si", "Si", "Si", "Si", "Si", "Si", "Si", "Si", "Si", "Si", "Si", "Si", "Si", "Si", "Si", "Si", "Si", "Si", "Si", "Si", "Si", "Si", "Si", "Si", "Si", "Si", "Si", "Si", "Au", "Au", "Au", "Au", "Au", "Au", "Au", "Au", "Ga", "Ga", "Ga", "Ga", "Ga", "Ga", "Ga", "Ga", "Au", "Au", "Au", "Au", "Au", "Au", "Au", "Au", "Ga", "Ga", "Ga", "Ga", "Ga", "Ga", "Ga", "Ga", "Au", "Au", "Au", "Au", "Au", "Au", "Au", "Au", "Ga", "Ga", "Ga", "Ga", "Ga", "Ga", "Ga", "Ga", "Au", "Au", "Au", "Au"], "cartesian_positions_angstrom": [[3.997, 10.214, -18.01], [0.076, 1.471, -18.078], [0.109, 7.237, -17.774], [3.897, 4.447, -17.817], [2.312, 2.449, -17.049], [6.105, 3.153, -17.088], [2.171, 8.843, -16.891], [6.187, 9.212, -16.912], [0.194, 11.338, -15.984], [3.93, 0.136, -15.874], [3.913, 6.366, -15.731], [-0.006, 5.164, -15.759], [6.251, 7.246, -15.218], [6.062, 1.437, -15.058], [1.521, 7.155, -15.118], [2.391, 4.333, -15.214], [5.366, 4.315, -14.929], [2.016, 1.476, -14.631], [5.954, 10.16, -14.378], [1.85, 9.981, -14.411], [5.784, 8.147, -13.038], [1.901, 8.072, -12.934], [1.936, 3.354, -13.038], [5.761, 3.024, -12.905], [5.791, 0.458, -12.715], [1.926, 0.077, -12.662], [3.875, 7.741, -11.712], [7.694, 3.702, -11.709], [7.656, 7.789, -11.644], [3.836, 3.653, -11.658], [3.883, 0.047, -11.424], [7.678, 0.057, -11.398], [7.683, 5.736, -10.408], [3.862, 5.719, -10.415], [3.872, 9.584, -10.204], [7.669, 9.613, -10.15], [7.729, 1.978, -10.09], [3.821, 1.936, -10.06], [1.928, 5.744, -9.002], [5.77, 5.745, -8.98], [1.936, 9.611, -8.846], [5.758, 9.604, -8.8], [1.921, 1.931, -8.725], [5.779, 1.943, -8.777], [1.926, 7.647, -7.547], [5.77, 7.64, -7.522], [1.927, 3.902, -7.486], [5.772, 3.89, -7.49], [1.924, 11.512, -7.445], [5.768, 11.536, -7.454], [3.848, -0.003, -6.102], [3.85, 3.868, -6.123], [3.842, 7.673, -6.149], [-0.002, -0.01, -6.102], [0.002, 3.868, -6.124], [0.006, 7.675, -6.15], [3.846, 1.923, -4.76], [3.846, 5.77, -4.76], [3.846, 9.616, -4.76], [0.0, 1.923, -4.76], [0.0, 5.77, -4.76], [0.0, 9.616, -4.76], [5.77, 9.616, -3.4], [5.77, 1.923, -3.4], [5.77, 5.77, -3.4], [1.923, 9.616, -3.4], [1.923, 1.923, -3.4], [1.923, 5.77, -3.4], [5.77, 11.539, -2.04], [5.77, 3.846, -2.04], [5.77, 7.693, -2.04], [1.923, 11.539, -2.04], [1.923, 3.846, -2.04], [1.923, 7.693, -2.04], [0.0, 7.693, -0.68], [0.0, 0.0, -0.68], [0.0, 3.846, -0.68], [3.846, 7.693, -0.68], [3.846, 0.0, -0.68], [3.846, 3.846, -0.68], [0.0, 9.616, 0.68], [0.0, 1.923, 0.68], [0.0, 5.77, 0.68], [3.846, 9.616, 0.68], [3.846, 1.923, 0.68], [3.846, 5.77, 0.68], [1.923, 5.77, 2.04], [1.923, 9.616, 2.04], [1.923, 1.923, 2.04], [5.77, 5.77, 2.04], [5.77, 9.616, 2.04], [5.77, 1.923, 2.04], [1.923, 7.693, 3.4], [1.923, 11.539, 3.4], [1.923, 3.846, 3.4], [5.77, 7.693, 3.4], [5.77, 11.539, 3.4], [5.77, 3.846, 3.4], [3.846, 3.846, 4.76], [3.846, 7.693, 4.76], [3.846, 0.0, 4.76], [0.0, 3.846, 4.76], [0.0, 7.693, 4.76], [0.0, 0.0, 4.76], [3.859, 5.775, 6.039], [3.851, 9.611, 6.217], [3.834, 1.923, 6.114], [7.682, 5.768, 6.109], [7.697, 9.624, 6.217], [7.703, 1.917, 6.042], [1.973, 5.77, 7.373], [5.819, 1.922, 7.38], [1.868, 1.889, 7.432], [5.719, 5.804, 7.426], [1.93, 9.603, 7.65], [5.775, 9.633, 7.65], [1.922, 3.851, 8.698], [5.764, 3.846, 8.697], [1.954, 7.54, 8.9], [5.793, 0.151, 8.912], [5.787, 7.601, 8.952], [1.936, 0.091, 8.961], [3.839, 3.415, 9.953], [7.685, 4.285, 9.945], [7.715, 6.89, 10.128], [3.862, 0.814, 10.134], [3.863, 7.216, 10.245], [0.01, 0.471, 10.258], [-0.024, 2.459, 11.624], [3.797, 5.238, 11.638], [4.295, 11.032, 12.132], [0.455, 8.161, 12.158], [3.554, 2.377, 12.245], [7.404, 5.318, 12.232], [3.391, 8.158, 12.406], [7.238, 11.032, 12.415], [5.756, 8.982, 12.89], [1.92, 10.204, 12.889], [5.673, 3.588, 13.104], [1.817, 4.105, 13.133], [3.487, 6.21, 14.121], [7.351, 1.466, 14.093], [3.55, 0.66, 14.27], [7.403, 6.982, 14.302], [5.716, 5.247, 15.168], [1.886, 2.411, 15.159], [5.799, 11.018, 15.019], [1.965, 8.196, 15.018], [5.198, 8.117, 15.398], [5.263, 2.378, 15.531], [1.434, 5.286, 15.574], [1.347, 11.077, 15.384], [7.43, 9.254, 16.278], [7.46, 3.471, 16.377], [3.595, 9.981, 16.285], [3.614, 4.152, 16.423], [5.482, 6.388, 17.528], [5.494, 0.555, 17.423], [1.639, 7.151, 17.446], [1.677, 1.226, 17.485], [7.679, 11.038, 18.393], [7.746, 5.245, 18.326], [3.844, 8.224, 18.355], [3.871, 2.363, 18.409], [7.122, 8.197, 18.672], [7.197, 2.32, 18.716], [3.301, 5.245, 18.752], [3.362, 11.083, 18.734], [1.666, 9.326, 19.56], [1.698, 3.347, 19.707], [5.554, 10.051, 19.683], [5.551, 4.099, 19.608], [7.387, 6.391, 20.615], [7.444, 0.663, 20.856], [3.59, 7.025, 20.685], [3.601, 1.329, 20.854], [1.981, 10.98, 21.683], [1.847, 5.268, 21.483], [5.756, 8.174, 21.5], [5.772, 2.459, 21.798]]}}], "notes_on_the_results": {"notes": ["the search could add or remove atoms at the chemical potentials given, as if from a reservoir, and the interface energy includes what that gained; had the two crystals been their only source, with pure elements left over, the same cells would give 0.83 J/m², or less if those elements reacted in turn"]}, "run_times": ["structure search with the learned potential PET-MAD, 3 runs (134 to 192 atoms): 727 to 932 s each on 16 vCPUs (AMD EPYC, Intel Xeon).", "r²SCAN relaxation in our DFT code, 3 runs (134 to 192 atoms): 87 to 282 s each on 16 vCPUs (AMD EPYC, Intel Xeon).", "r²SCAN single point in our DFT code (192 atoms): 1,388 s on 16 vCPUs (AMD EPYC).", "r²SCAN single point in our DFT code, 2 runs (134 to 180 atoms): 139 to 209 s each on 16 vCPUs (AMD EPYC, Intel Xeon)."]}